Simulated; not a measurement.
{"formula": "Rb4As2S5", "space_group": "Cm", "property": "electric field gradients and quadrupole couplings", "method": {"name": "r²SCAN+rVV10", "program": "dft", "known_error": "In our tests on 74 crystals, 83 quadrupole couplings of various elements lay typically 10% from the measured ones, and within 25% four times in five, though small ones can be far off."}, "notes": ["The gradients are for atoms at rest. Vzz is the tensor's principal value of largest size. A coupling is the size of eQVzz/h, for the isotope's tabulated quadrupole moment Q (Stone, IAEA, INDC(NDS)-0833, 2021). A site's number counts its element's sites in the structure's order.", "The remaining notes are on the crystal's structure and ground state.", "The gap in r²SCAN+rVV10 is typically 20 to 30% too narrow, by our tests."], "structure": {"cell": {"a": 10.75, "b": 7.659, "c": 9.071, "beta": 105.29}, "sites": [["Rb", "2a", 0, 0, 0], ["Rb", "2a", 0.1317, 0, 0.5786], ["Rb", "2a", 0.3672, 0, 0.3328], ["Rb", "2a", 0.6913, 0, 0.6218], ["As", "2a", 0.4571, 0, 0.8592], ["As", "2a", 0.7204, 0, 0.2363], ["S", "2a", 0.68, 0, 0.9732], ["S", "4b", 0.1119, 0.2709, 0.2857], ["S", "4b", 0.4373, 0.223, 0.698]], "relaxed_in": "r²SCAN+rVV10", "starting_structure": "a calculated one from the Alexandria database"}, "values": {"sites": {"Rb1": {"Vzz_1e21_V_per_m2": 6.17, "asymmetry": 0.47, "isotope": "87Rb", "quadrupole_coupling_size_MHz": 19.9, "highest_NQR_line_MHz": 10.3}, "Rb2": {"Vzz_1e21_V_per_m2": 2.54, "asymmetry": 0.13, "isotope": "87Rb", "quadrupole_coupling_size_MHz": 8.21, "highest_NQR_line_MHz": 4.12}, "Rb3": {"Vzz_1e21_V_per_m2": 5.2, "asymmetry": 0.65, "isotope": "87Rb", "quadrupole_coupling_size_MHz": 16.8, "highest_NQR_line_MHz": 8.96}, "Rb4": {"Vzz_1e21_V_per_m2": 0.74, "asymmetry": 0.59, "isotope": "87Rb", "quadrupole_coupling_size_MHz": 2.37, "highest_NQR_line_MHz": 1.25}, "As1": {"Vzz_1e21_V_per_m2": -20.6, "asymmetry": 0.43, "Vzz_axis": "at 57° to its shortest bond (to S)", "isotope": "75As", "quadrupole_coupling_size_MHz": 155, "highest_NQR_line_MHz": 80.0}, "As2": {"Vzz_1e21_V_per_m2": -20.3, "asymmetry": 0.49, "Vzz_axis": "at 59° to its shortest bond (to S)", "isotope": "75As", "quadrupole_coupling_size_MHz": 153, "highest_NQR_line_MHz": 79.5}, "S1": {"Vzz_1e21_V_per_m2": -16.5, "asymmetry": 0.75, "isotope": "33S", "quadrupole_coupling_size_MHz": 27.6, "highest_NQR_line_MHz": 15.0}, "S2": {"Vzz_1e21_V_per_m2": 18.0, "asymmetry": 0.11, "isotope": "33S", "quadrupole_coupling_size_MHz": 30.2, "highest_NQR_line_MHz": 15.1}, "S3": {"Vzz_1e21_V_per_m2": 17.8, "asymmetry": 0.17, "isotope": "33S", "quadrupole_coupling_size_MHz": 29.8, "highest_NQR_line_MHz": 15.0}}}, "ground_state": {"method": "r²SCAN+rVV10", "program": "dft", "energy_above_hull_meV_per_atom": 34, "magnetic_order": "none"}, "notes_on_the_results": {"notes": ["By Löwdin's projections, As1's p orbital along the axis of Vzz holds 1.20 electrons, and the two across it 0.83 each on average; As2's p orbital along the axis of Vzz holds 1.21 electrons, and the two across it 0.84 each on average. These counts move charge from anions to cations, so they compare only between sites with like neighbours, and to about 0.03 electron. In our tests such counts followed large changes of a gradient, but not always those of about 10%."]}, "run_times": {"this_property": ["r²SCAN+rVV10 single point with electric field gradients (11 atoms, 128 k-points): 20 s on 16 vCPUs (Intel Xeon).", "r²SCAN+rVV10 single point (11 atoms, 128 k-points): 13 s on 16 vCPUs (Intel Xeon).", "Together these used 8.8 vCPU-minutes."]}}